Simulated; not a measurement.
{"formula": "KSi2P3", "space_group": "C2/c", "property": "point defect", "of": {"defect": "P vacancy", "site": ["P", "8f", 0.1487, 0.3197, 0.8162]}, "method": {"name": "HSE06 supercell at one k-point, with the atoms held where r²SCAN left them after a search in PBEsol, and corrected for its size", "program": "VASP 6.6.1, with our DFT code for the band gap and the permittivities, and pydefect 0.10.1 for the correction", "known_error": "Seven anion vacancies' levels were 0.5 eV from measured ones on average."}, "notes": ["The remaining notes are on the crystal's structure and ground state.", "The gap in r²SCAN is typically 20 to 30% too narrow, by our tests."], "structure": {"cell": {"a": 10.17, "b": 10.169, "c": 21.15, "beta": 96.91}, "sites": [["K", "8f", 0.0791, 0.1877, 0.0678], ["K", "8f", 0.1703, 0.4371, 0.432], ["Si", "4e", 0, 0.0605, 0.25], ["Si", "4e", 0, 0.5643, 0.25], ["Si", "8f", 0.0311, 0.1876, 0.874], ["Si", "8f", 0.2191, 0.4376, 0.6265], ["Si", "8f", 0.2481, 0.1876, 0.75], ["P", "8f", 0.0786, 0.3129, 0.5637], ["P", "8f", 0.1019, 0.4306, 0.185], ["P", "8f", 0.1155, 0.0554, 0.6838], ["P", "8f", 0.1345, 0.1942, 0.3151], ["P", "8f", 0.1487, 0.3197, 0.8162], ["P", "8f", 0.1719, 0.0624, 0.9364]], "relaxed_in": "r²SCAN", "starting_structure": "a measured one from the Crystallography Open Database"}, "values": {"host_band_gap_eV": 1.68, "stable_charges": [1, 0, -1], "transition_levels": [{"charges": "+1/0", "above_valence_band_eV": 0.67, "below_conduction_band_eV": 1.02}, {"charges": "0/-1", "above_valence_band_eV": 1.09, "below_conduction_band_eV": 0.59}]}, "ground_state": {"method": "r²SCAN", "program": "our DFT code", "energy_above_hull_meV_per_atom": 0, "magnetic_order": "none"}, "notes_on_the_results": {"notes": ["Charges from +3 to −1 were calculated, in a supercell of 96 atoms whose images lie 10.2 Å apart. There, at one mean-value k-point, away from Γ, VASP relaxed 14 defect structures with PBEsol, and then, with r²SCAN, the best at each charge that the defect held. A relaxation stops, often at its first step in the second functional, once it is predicted to gain under 4 meV more in the first or 8 meV in the second, and that gain is counted. One that runs out of steps may have up to 50 meV left. The size correction (after Kumagai and Oba) uses a static permittivity of 8.9 to 11.3 by axis. Of three sites it is on the one that is lowest at a charge of +3, by 0.11 and 0.28 eV in PBEsol. Its other charges were started only there, and on another site its levels may differ. Of the six sites that P has, only three were calculated.", "VASP then ran HSE06 on three of the defect's structures and on the perfect cell, with the atoms held. Those are the states that were stable in r²SCAN or might become so, and the hybrid hasn't tested any other charge. The valence-band top is the perfect cell's highest level, moved by r²SCAN's step from its k-point to the true top, and the gap of 1.7 eV is HSE06's by our DFT code.", "As the Fermi level rises through the gap, the defect's charge goes from +1 to 0, then −1. (+1/0) lies 0.67 eV above the valence-band top and 1.02 eV below the conduction-band bottom. (0/−1) lies 1.09 eV above the valence-band top and 0.59 eV below the conduction-band bottom.", "Counting from the valence-band top, the study from r²SCAN's energies, in the same gap, has (+1/0) at 0.74 eV; (0/−1) at 1.15 eV.", "At a charge of +1, its 3 nearest Si (at first 2.26 Å away) move by up to 0.1 Å outwards and 0.3 Å inwards. At a charge of 0, with one unpaired electron and 38% of the atoms' spin on one Si, its 3 nearest Si (at first 2.26 Å away) move by up to 0.4 Å inwards. At a charge of −1, its 3 nearest Si (at first 2.26 Å away) move by 0.1 to 0.7 Å inwards."]}, "run_times": {"this_property": ["Our DFT code, r²SCAN single point (48 atoms, 15 k-points): 9 s on 16 vCPUs (AMD EPYC).", "Our DFT code, HSE06 single point with band energies (48 atoms, 9 k-points, bands at 1 k-point): 3.2 min on 32 vCPUs (Intel Xeon).", "Our DFT code, r²SCAN single point with band energies (48 atoms, 18 k-points, bands at 4 k-points): 28 s on 4 vCPUs (Intel Xeon 6975P-C).", "Our DFT code, r²SCAN DFPT Γ-point phonons, permittivity and Born charges with their ground state (48 atoms, 24 k-points, further k-points of its own for the field's response): 5.1 min on 16 vCPUs (AMD EPYC).", "pydefect, finite-size charge corrections, 15 runs: 2 to 3 s each on 4 vCPUs (AMD EPYC), summing to 39 s.", "Its runs, timed or not, include those on the perfect crystal, and the semilocal search for the defect's structures."]}}